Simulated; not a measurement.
{"material": "amorphous Si₀.₉Ga₀.₁O₁.₆₇N₀.₁₉ on monolayer MoTe₂", "family": "amorphous insulators on monolayer channels", "design": {"channel": "MoTe2", "host": "Si", "guest": "Ga", "share": 0.1, "nitrogen": 0.1}, "what": "one cell of amorphous Si₀.₉Ga₀.₁O₁.₆₇N₀.₁₉", "formula": "Ga4N8O68Si37", "method": "Quenched from the melt with the learned potential PET-MAD, which also gave the vibrations, and relaxed with its cell in r²SCAN (our DFT code). The gap with vibrations is from one snapshot, so its difference from the gap at rest is noisy. A gap is at Γ. It passes over one filled level for every 20 anions, and up to as many empty ones that are spread over fewer than ten atoms. The optical permittivity is from r²SCAN in VASP.", "check_against_measurements": {"summary": "This method failed its check, against 20 barriers for holes by photoemission on MoS₂ and WS₂ of one or more layers. A change of insulator was 1.31 eV off (root mean square), where 0.5 was allowed and predicting no change gives 1.28. The values were 1.0 eV off, and the worst, one each of TiO₂ and ZnO, 2.5 eV. Three changes of channel on silica were 0.95 eV off, against 0.57. Six conduction edges by internal photoemission were from 0.4 eV too low to 1.4 eV too high. These figures are from before hydrogen was tethered to the anions in the melt. The channel's gap, which the barrier for electrons subtracts, is unchecked, as are the density, the permittivity and the bonds.", "properties": {}}, "caveats": ["By our own rule, a cell is partly crystallised if its cations' strongest Bragg peak is over half a perfect crystal's. Glassy ones have 0.15 to 0.4 of it, and some lie between.", "The hybrid's gaps of these glasses can miss those of real films by about 2 eV either way. Silica's is 9.9 eV against a measured 8.9 (Afanas'ev and Stesmans, 2000)."], "quench_ps": 13.8, "partly_crystallised": false, "density_g_cm3": 2.562, "optical_permittivity_zz": 2.376, "gap_ev": {"r2scan": 4.815, "hse06": 5.954, "dielectric_dependent_pbe0": 8.401, "dielectric_dependent_pbe0_with_vibrations": 8.308}, "cations": {"Ga": {"anions_around": 3.25, "median_bond_angstrom": 1.767}, "Si": {"anions_around": 4.027, "median_bond_angstrom": 1.627}}, "largest_force_left_ev_angstrom": 0.044, "structure_from_learned_potential": {"lattice_angstrom": [[11.815, 0.0, 0.0], [0.0, 11.815, 0.0], [0.0, 0.0, 11.815]], "sites_fractional": [["Si", 0.0543, 0.2458, 0.4009], ["O", 0.8619, 0.8084, 0.8256], ["Si", 0.9379, 0.4876, 0.0413], ["O", 0.931, 0.1931, 0.3766], ["O", 0.7781, 0.7038, 0.5212], ["O", 0.5095, 0.171, 0.5431], ["O", 0.2886, 0.4365, 0.2775], ["Si", 0.7282, 0.4701, 0.1863], ["O", 0.737, 0.1639, 0.5027], ["Ga", 0.4471, 0.6297, 0.474], ["O", 0.0719, 0.4461, 0.6635], ["O", 0.4537, 0.2606, 0.0352], ["O", 0.7006, 0.9047, 0.6906], ["N", 0.9348, 0.602, 0.7569], ["Si", 0.749, 0.1342, 0.1491], ["O", 0.8712, 0.2366, 0.6939], ["O", 0.0646, 0.1431, 0.7441], ["O", 0.2354, 0.2912, 0.6711], ["O", 0.1367, 0.6604, 0.6511], ["O", 0.8141, 0.8036, 0.2669], ["O", 0.2079, 0.4328, 0.487], ["O", 0.4286, 0.2911, 0.8147], ["O", 0.1342, 0.7867, 0.2315], ["O", 0.57, 0.911, 0.0058], ["O", 0.1244, 0.5749, 0.3209], ["Si", 0.0741, 0.5647, 0.7259], ["Si", 0.3956, 0.2066, 0.9217], ["O", 0.0663, 0.1877, 0.0596], ["Si", 0.4905, 0.8199, 0.9383], ["Si", 0.399, 0.5168, 0.2597], ["Si", 0.1172, 0.7094, 0.3478], ["O", 0.0796, 0.3565, 0.3225], ["Si", 0.5558, 0.344, 0.7903], ["O", 0.7486, 0.9719, 0.9061], ["O", 0.998, 0.7333, 0.4083], ["O", 0.6231, 0.3193, 0.9094], ["Si", 0.8068, 0.1349, 0.3877], ["Si", 0.7303, 0.6495, 0.0263], ["O", 0.7012, 0.6003, 0.1488], ["O", 0.8132, 0.4446, 0.6116], ["O", 0.9049, 0.1689, 0.9001], ["Si", 0.1897, 0.947, 0.6597], ["Si", 0.9335, 0.141, 0.7689], ["O", 0.388, 0.8851, 0.871], ["Si", 0.6623, 0.6584, 0.5801], ["O", 0.9867, 0.9505, 0.2136], ["N", 0.2545, 0.1743, 0.9357], ["O", 0.9551, 0.3685, 0.9791], ["Si", 0.7057, 0.9168, 0.0241], ["N", 0.5909, 0.571, 0.4878], ["Ga", 0.8507, 0.7398, 0.3982], ["O", 0.2541, 0.642, 0.0128], ["O", 0.4424, 0.7445, 0.0414], ["Ga", 0.0835, 0.874, 0.8755], ["Si", 0.7951, 0.9249, 0.7871], ["Si", 0.2388, 0.7166, 0.5781], ["Si", 0.133, 0.6173, 0.9622], ["Si", 0.6281, 0.2381, 0.5505], ["Si", 0.5856, 0.8943, 0.6169], ["N", 0.4749, 0.9739, 0.6684], ["O", 0.725, 0.4667, 0.3218], ["Si", 0.4026, 0.9947, 0.7896], ["Si", 0.9466, 0.2335, 0.0114], ["Si", 0.5698, 0.6005, 0.8287], ["O", 0.8645, 0.6074, 0.978], ["O", 0.185, 0.9573, 0.3402], ["O", 0.6462, 0.3807, 0.1224], ["O", 0.1875, 0.0068, 0.1267], ["O", 0.0589, 0.5463, 0.0556], ["O", 0.1512, 0.0192, 0.5513], ["O", 0.3513, 0.0431, 0.4641], ["N", 0.6468, 0.2852, 0.6868], ["O", 0.882, 0.017, 0.7388], ["O", 0.6168, 0.3417, 0.4651], ["O", 0.5534, 0.7456, 0.8401], ["O", 0.273, 0.032, 0.7404], ["O", 0.6549, 0.5835, 0.9384], ["Si", 0.4679, 0.0421, 0.5363], ["O", 0.7297, 0.1721, 0.2797], ["O", 0.7454, 0.7835, 0.0292], ["Si", 0.611, 0.4592, 0.4005], ["Si", 0.3904, 0.6193, 0.0182], ["O", 0.141, 0.5451, 0.8456], ["O", 0.855, 0.211, 0.1091], ["O", 0.6414, 0.1651, 0.073], ["O", 0.2703, 0.8419, 0.6266], ["O", 0.5472, 0.4764, 0.763], ["O", 0.8613, 0.4617, 0.1494], ["O", 0.3887, 0.6323, 0.3331], ["O", 0.2077, 0.7376, 0.4467], ["O", 0.0922, 0.0071, 0.9362], ["O", 0.3508, 0.6406, 0.5877], ["O", 0.8297, 0.0001, 0.3647], ["O", 0.5737, 0.961, 0.4929], ["O", 0.5668, 0.7619, 0.5858], ["Si", 0.5903, 0.2872, 0.0372], ["Si", 0.2164, 0.0489, 0.4343], ["O", 0.5076, 0.4496, 0.3101], ["N", 0.0495, 0.7329, 0.9274], ["Si", 0.9247, 0.6945, 0.8656], ["N", 0.6925, 0.6222, 0.7165], ["Si", 0.8077, 0.535, 0.7207], ["O", 0.7941, 0.4257, 0.8093], ["Si", 0.1492, 0.3597, 0.591], ["Si", 0.8522, 0.9328, 0.2446], ["Si", 0.1231, 0.9264, 0.2227], ["Ga", 0.2023, 0.1901, 0.7816], ["N", 0.767, 0.9887, 0.137], ["O", 0.4542, 0.0902, 0.8725], ["O", 0.0556, 0.2789, 0.5325], ["O", 0.0864, 0.8944, 0.7274], ["Si", 0.1754, 0.4517, 0.3526], ["O", 0.442, 0.5761, 0.9015], ["O", 0.416, 0.5388, 0.1258], ["Si", 0.1582, 0.0934, 0.0186], ["Si", 0.783, 0.3382, 0.7009], ["O", 0.1652, 0.1649, 0.3832]]}, "structure_after_r2scan": {"lattice_angstrom": [[11.829, -0.159, -0.062], [-0.159, 11.865, 0.157], [-0.062, 0.157, 11.634]], "sites_fractional": [["Si", 0.0508, 0.2464, 0.4006], ["O", 0.8669, 0.8126, 0.8228], ["Si", 0.9358, 0.488, 0.0432], ["O", 0.9268, 0.1911, 0.3808], ["O", 0.7796, 0.6987, 0.5212], ["O", 0.509, 0.1697, 0.5491], ["O", 0.2869, 0.4272, 0.276], ["Si", 0.729, 0.4696, 0.1914], ["O", 0.7345, 0.1585, 0.508], ["Ga", 0.4441, 0.6264, 0.4727], ["O", 0.0698, 0.447, 0.6658], ["O", 0.4572, 0.253, 0.0387], ["O", 0.703, 0.9056, 0.6847], ["N", 0.9353, 0.6069, 0.7546], ["Si", 0.7509, 0.1314, 0.1496], ["O", 0.8737, 0.2461, 0.6943], ["O", 0.0656, 0.1521, 0.7485], ["O", 0.238, 0.3002, 0.669], ["O", 0.1358, 0.6616, 0.6454], ["O", 0.8142, 0.802, 0.268], ["O", 0.2023, 0.4424, 0.4841], ["O", 0.4318, 0.2861, 0.8132], ["O", 0.1318, 0.7918, 0.2254], ["O", 0.5727, 0.9074, 0.0033], ["O", 0.1317, 0.5751, 0.3031], ["Si", 0.0722, 0.5666, 0.7245], ["Si", 0.3994, 0.2003, 0.9229], ["O", 0.0713, 0.1948, 0.0556], ["Si", 0.4928, 0.8151, 0.937], ["Si", 0.3989, 0.5078, 0.2587], ["Si", 0.119, 0.705, 0.3385], ["O", 0.0741, 0.358, 0.3186], ["Si", 0.557, 0.3459, 0.7898], ["O", 0.7518, 0.9708, 0.9026], ["O", 0.9996, 0.7135, 0.4014], ["O", 0.6226, 0.3293, 0.9131], ["Si", 0.8031, 0.1295, 0.3921], ["Si", 0.7313, 0.6494, 0.0256], ["O", 0.7038, 0.5988, 0.1509], ["O", 0.8108, 0.4521, 0.6113], ["O", 0.9026, 0.1711, 0.902], ["Si", 0.1893, 0.9472, 0.6596], ["Si", 0.9342, 0.1477, 0.7696], ["O", 0.3867, 0.8788, 0.8734], ["Si", 0.6608, 0.6588, 0.5792], ["O", 0.985, 0.954, 0.2181], ["N", 0.2578, 0.1713, 0.934], ["O", 0.9516, 0.3708, 0.9812], ["Si", 0.7081, 0.9148, 0.0228], ["N", 0.5866, 0.5685, 0.4908], ["Ga", 0.8538, 0.729, 0.3959], ["O", 0.2565, 0.6399, 0.0151], ["O", 0.4504, 0.735, 0.0427], ["Ga", 0.0832, 0.8784, 0.8818], ["Si", 0.7983, 0.9274, 0.7828], ["Si", 0.2391, 0.7188, 0.5728], ["Si", 0.1334, 0.6192, 0.9647], ["Si", 0.63, 0.2347, 0.5552], ["Si", 0.5847, 0.8935, 0.6138], ["N", 0.4756, 0.9685, 0.6696], ["O", 0.7257, 0.4717, 0.3287], ["Si", 0.4032, 0.9905, 0.7911], ["Si", 0.9481, 0.2354, 0.0132], ["Si", 0.5681, 0.6004, 0.827], ["O", 0.8636, 0.6081, 0.977], ["O", 0.1806, 0.9579, 0.3454], ["O", 0.6465, 0.3769, 0.1311], ["O", 0.1873, 0.013, 0.1299], ["O", 0.0577, 0.5464, 0.0589], ["O", 0.1474, 0.0253, 0.554], ["O", 0.3476, 0.049, 0.4651], ["N", 0.6493, 0.2855, 0.6914], ["O", 0.883, 0.0246, 0.7343], ["O", 0.6218, 0.3388, 0.4674], ["O", 0.5531, 0.7455, 0.836], ["O", 0.2758, 0.0301, 0.7398], ["O", 0.6517, 0.583, 0.9404], ["Si", 0.4655, 0.0417, 0.5366], ["O", 0.7259, 0.1653, 0.2811], ["O", 0.7483, 0.7829, 0.0279], ["Si", 0.6105, 0.4584, 0.4054], ["Si", 0.3912, 0.6132, 0.0162], ["O", 0.1391, 0.5501, 0.8468], ["O", 0.8624, 0.2068, 0.1167], ["O", 0.6481, 0.1659, 0.0674], ["O", 0.2654, 0.8453, 0.619], ["O", 0.5444, 0.4774, 0.7593], ["O", 0.8609, 0.4608, 0.154], ["O", 0.3874, 0.6229, 0.3288], ["O", 0.2107, 0.735, 0.4376], ["O", 0.0831, 0.0106, 0.9414], ["O", 0.3518, 0.6477, 0.588], ["O", 0.8272, 0.9964, 0.3699], ["O", 0.5677, 0.964, 0.4888], ["O", 0.5689, 0.7625, 0.5787], ["Si", 0.5925, 0.2868, 0.0407], ["Si", 0.2125, 0.0535, 0.4347], ["O", 0.5066, 0.4438, 0.3139], ["N", 0.0516, 0.734, 0.93], ["Si", 0.9276, 0.698, 0.8635], ["N", 0.6922, 0.6249, 0.7188], ["Si", 0.8065, 0.5401, 0.721], ["O", 0.7946, 0.4295, 0.8122], ["Si", 0.1467, 0.3661, 0.5908], ["Si", 0.8507, 0.9325, 0.2484], ["Si", 0.1205, 0.9302, 0.2246], ["Ga", 0.2067, 0.1946, 0.7796], ["N", 0.7663, 0.9872, 0.1376], ["O", 0.455, 0.0851, 0.8754], ["O", 0.0559, 0.2806, 0.5328], ["O", 0.0868, 0.8951, 0.7309], ["Si", 0.1732, 0.4521, 0.3456], ["O", 0.4385, 0.5749, 0.8959], ["O", 0.4175, 0.5274, 0.1223], ["Si", 0.1571, 0.0975, 0.0183], ["Si", 0.7846, 0.3436, 0.7034], ["O", 0.1601, 0.1676, 0.3803]]}, "run_times": ["r²SCAN and HSE06 on the channel in our DFT code, 2 runs (3 to 12 atoms): 17 to 235 s each on 16 vCPUs (AMD EPYC, Intel Xeon).", "melt, quench and vibrations of the glass with PET-MAD, 6 runs (117 atoms): 2,548 to 3,934 s each on 4 vCPUs (AMD EPYC).", "r²SCAN relaxation of the glass in our DFT code, 6 runs (117 atoms): 154 to 211 s each on 16 vCPUs (AMD EPYC).", "levels of the glass in our DFT code, once with HSE06 and twice with dielectric-dependent PBE0, 6 runs (117 atoms): 202 to 371 s each on 16 vCPUs (AMD EPYC).", "melt and quench of the film with PET-MAD, 16 runs (174 atoms): 1,606 to 3,369 s each on 4 vCPUs (AMD EPYC, Intel Xeon).", "relaxation of the sheet on the film with PET-MAD and D3, 16 runs (210 atoms): 471 to 1,171 s each on 4 vCPUs (AMD EPYC, Intel Xeon).", "r²SCAN+rVV10 relaxation of the stack in our DFT code, 16 runs (210 atoms): 83 to 332 s each on 16 vCPUs (AMD EPYC)."]}